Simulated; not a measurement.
{"formula": "LaNi2GaN", "space_group": "Cmcm", "property": "optical response and colour of a metal", "method": {"name": "r²SCAN", "program": "dft", "known_error": "In our tests on 21 metals, its reflectance near 633 nm missed the measured one by 4 percentage points in the median, but by 19 to 28 in copper, TiN and AuAl₂, and in an earlier test by 38 in VN."}, "notes": ["The spectrum is that of independent particles, without local fields or spin–orbit coupling. The free electrons' damping isn't calculated, but taken as 0.1 eV. The transitions between bands are smeared by 0.1 eV, and their lifetimes, which would smooth peaks and dips, are left out.", "A reflectance is a flat surface's at normal incidence, and the colour is that of its mirror reflection in daylight. They and ε are means over polarisations. The film is free-standing and has that mean ε, and the sunlight is AM1.5G. The sphere is far smaller than the wavelength, and a value for a range is a mean over photon energy.", "r²SCAN misplaces the f levels of La, so the transitions from or to them are unreliable.", "The lowest plasmon is taken as the first energy at which ε₁ rises through zero with an ε₂ under 2, or under 5 if that zero is sharp. The strongest peak of energy loss can lie far higher. Over 8 eV ε₁ often grazes zero, so the plasmon can be many eV wide, and another zero could have counted. Its energy hasn't been tested against measurement."], "structure": {"cell": {"a": 3.743, "b": 11.289, "c": 6.973}, "sites": [["La", "4c", 0, 0.4576, 0.25], ["Ni", "8f", 0, 0.1634, 0.0557], ["Ga", "4c", 0, 0.7297, 0.25], ["N", "4a", 0, 0, 0]], "relaxed_in": "r²SCAN", "starting_structure": "a calculated one from the Alexandria database"}, "values": {"unscreened_plasma_energy_of_free_electrons_eV": 3.04, "least_unscreened_plasma_energy_over_polarisations_eV": 2.7, "polarisation_of_plasmon_and_onset": "along c", "lowest_plasmon_eV": 14.17, "interband_onset_eV": null, "reflectance_percent": {"450 nm": 46, "550 nm": 53, "633 nm": 57, "650 nm": 57}, "permittivity_at_633_nm": {"ε1": -4.6, "ε2": 18}, "interband_ε2": {"0.5 eV": 43, "0.75 eV": 36, "1 eV": 31, "1.25 eV": 26, "1.5 eV": 24, "2 eV": 16, "3 eV": 8.1, "5 eV": 6.1}, "plasmonic_quality_−ε1/ε2_at_633_nm": 0.26, "colour_CIELAB": {"L*": 78, "a*": 1, "b*": 8, "C*": 8}, "sunlight_absorbed_by_an_opaque_piece_percent": 45, "daylight_through_a_10_nm_film_percent": 31, "width_of_hyperbolic_range_eV": 0.0, "absorption_of_a_small_sphere_in_water_um2_per_um3": {"400 to 700 nm": 23, "700 to 1350 nm": 5.6}, "mean_interband_ε2_from_800_to_2500_nm": 31}, "ground_state": {"method": "r²SCAN", "program": "dft", "energy_above_hull_meV_per_atom": 113, "magnetic_order": "none"}, "notes_on_the_results": {"notes": ["The free electrons' plasma energy is 3.04 eV (3.1 along a, 2.7 along b and 3.3 along c). The plasmon is given for light polarised along c, where the crystal conducts best. That polarisation's ε₁ first rises through zero at 1.21 eV, but with an ε₂ of 18 that is too damped to count as a plasmon. The lowest zero that is sharp, or has little loss, is the plasmon at 14.17 eV.", "For light polarised along c, the ε₂ of the transitions between bands is already over 1 at 0.3 eV, the lowest energy that is looked at, so no onset is given. A clear window, in which it stays under 1 just above the plasmon, is looked for only where the plasmon lies under 5 eV.", "At 633 nm, depending on the polarisation, it reflects 54% along a, 63% along b and 55% along c, a contrast of 9 points.", "The absorption of a small sphere of it in water has no strong, clear peak between 0.5 and 5 eV, but rises to 48 μm² per μm³ by 5 eV. The sphere's plasmon needs ε₁ near −3.5 and a small ε₂.", "From 0.44 eV to 1.20 eV, ε₁ is negative for one polarisation and positive for another, and that is the widest of several such stretches. But to count as hyperbolic it has to be larger in size than ε₂ in both, and no such range is 0.05 eV wide. Within that stretch it comes nearest at 0.88 eV, where ε is 8.5 + 36i along a, 1.2 + 40i along b and −7.8 + 34i along c."]}, "run_times": {"this_property": ["r²SCAN single point with independent-particle optics (10 atoms, 384 k-points, 156 bands, k·p interpolation between the k-points): 2.7 min on 4 vCPUs (AMD EPYC)."]}}